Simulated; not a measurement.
{"formula": "RhSbTe4", "space_group": "P2/m", "property": "Bader charges", "method": {"name": "r²SCAN+rVV10, with Bader's analysis of the density", "program": "our DFT code", "known_error": "In our tests on over 100 crystals, our DFT code's and VASP's mean charges of an element differed by 0.01 e in the median, and by about 0.3 e at most, in perchlorates, where our DFT code's match a calculation with all the electrons."}, "notes": ["Sites are numbered by element in the order of the structure's list, and are given only where an element's atoms differ by 0.05 e or more.", "A Bader charge is not an oxidation state: in a salt it's usually smaller, and in an alloy it also counts how the atoms share the space.", "Our own script averages the atoms' charges, and gives any maximum of the density on a bond between two like atoms of a non-metal or metalloid to those atoms.", "Electrons between the atoms, as in an electride, count as an atom's unless the density has a maximum there.", "The values leave out spin–orbit coupling."], "values": {"mean_charges_e": {"Rh": -0.16, "Sb": 0.51, "Te": -0.09}, "charges_of_unlike_sites_e": {"Te1": -0.19, "Te2": 0.02}, "mean_basin_volumes_Å3": {"Rh": 18.2, "Sb": 24.7, "Te": 30.2}}, "structure": {"cell": {"a": 5.509, "b": 4.078, "c": 7.287, "beta": 91.95}, "sites": [["Rh", "1a", 0, 0, 0], ["Sb", "1f", 0, 0.5, 0.5], ["Te", "2m", 0.2879, 0, 0.3031], ["Te", "2n", 0.2596, 0.5, 0.8666]], "relaxed_in": "r²SCAN+rVV10", "starting_structure": "a calculated one from the Alexandria database"}, "ground_state": {"method": "r²SCAN+rVV10", "program": "our DFT code", "energy_above_hull_meV_per_atom": 48, "magnetic_order": "none"}, "run_times": {"this_property": ["Our DFT code, r²SCAN+rVV10 single point with Bader charges (6 atoms, 540 k-points): 11 s on 16 vCPUs (AMD EPYC)."]}}